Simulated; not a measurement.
{"formula": "Li2MnCl6", "space_group": "P2_1/c", "property": "electric field gradients and quadrupole couplings", "method": {"name": "r²SCAN+U (U = 1.7 eV on Mn)", "program": "dft", "known_error": "In our tests on 74 crystals, none a known magnet or with a U, 83 quadrupole couplings lay typically 10% from the measured ones, but small ones can be far off, and in four salts with nearly degenerate d orbitals Fe's Mössbauer splittings were mostly 1.6 to 3 times too large."}, "notes": ["The gradients are for atoms at rest. Vzz is the tensor's principal value of largest size. A coupling is the size of eQVzz/h, for the isotope's tabulated quadrupole moment Q (Stone, IAEA, INDC(NDS)-0833, 2021). A site's number counts its element's sites in the structure's order.", "The gradients are those of the magnetic state, whose order, uneven filling of the orbitals or slight distortion can give a site a gradient or an asymmetry that the structure's symmetry forbids. Where it makes a site's atoms differ, the largest is given. An NQR line leaves out the hyperfine field of that order, which would split it.", "The remaining notes are on the crystal's structure and ground state.", "In our tests on five chlorides and bromides, the gap in r²SCAN with a U was up to 1.5 eV too narrow.", "r²SCAN+U can choose the wrong magnetic order, or give one to a crystal that really has none."], "structure": {"cell": {"a": 6.109, "b": 6.634, "c": 11.266, "beta": 121.28}, "sites": [["Li", "4e", 0.3452, 0.134, 0.839], ["Mn", "2a", 0, 0, 0], ["Cl", "4e", 0.0979, 0.2093, 0.4296], ["Cl", "4e", 0.2444, 0.6791, 0.4364], ["Cl", "4e", 0.3567, 0.0431, 0.2198]], "relaxed_in": "r²SCAN+U (U = 1.7 eV on Mn)", "starting_structure": "a calculated one from the Alexandria database"}, "values": {"sites": {"Li": {"Vzz_1e21_V_per_m2": 0.081, "asymmetry": 0.79, "isotope": "7Li", "quadrupole_coupling_size_MHz": 0.078, "highest_NQR_line_MHz": 0.043}, "Mn": {"Vzz_1e21_V_per_m2": -2.01, "asymmetry": 0.54, "isotope": "55Mn", "quadrupole_coupling_size_MHz": 16.1, "highest_NQR_line_MHz": 4.58}, "Cl1": {"Vzz_1e21_V_per_m2": 20.0, "asymmetry": 0.2, "Vzz_axis": "towards a neighbouring Mn", "isotope": "35Cl", "quadrupole_coupling_size_MHz": 39.6, "highest_NQR_line_MHz": 19.9}, "Cl2": {"Vzz_1e21_V_per_m2": 18.1, "asymmetry": 0.04, "Vzz_axis": "towards a neighbouring Mn", "isotope": "35Cl", "quadrupole_coupling_size_MHz": 35.7, "highest_NQR_line_MHz": 17.8}, "Cl3": {"Vzz_1e21_V_per_m2": 19.2, "asymmetry": 0.38, "Vzz_axis": "towards a neighbouring Mn", "isotope": "35Cl", "quadrupole_coupling_size_MHz": 37.8, "highest_NQR_line_MHz": 19.4}}}, "ground_state": {"method": "r²SCAN+U", "program": "dft", "energy_above_hull_meV_per_atom": 37, "magnetic_order": "ferromagnetic"}, "notes_on_the_results": {"notes": ["By Löwdin's projections, Cl1's p orbital along the axis of Vzz holds 1.60 electrons, and the two across it 1.94 each on average; Cl2's p orbital along the axis of Vzz holds 1.62 electrons, and the two across it 1.93 each on average; Cl3's p orbital along the axis of Vzz holds 1.62 electrons, and the two across it 1.94 each on average. These counts move charge from anions to cations, so they compare only between sites with like neighbours, and to about 0.03 electron. In our tests such counts followed large changes of a gradient, but not always those of about 10%.", "The remaining notes are on the crystal's structure and ground state.", "Another structure of this formula, one built by analogy with a form of Ag₂ReCl₆, in space group R-3, lies 36 meV per atom below the crystal."]}, "run_times": {"this_property": ["r²SCAN+U single point with electric field gradients (18 atoms, 128 k-points, spin-polarised): 19 s on 16 vCPUs (AMD EPYC).", "r²SCAN+U single point (18 atoms, 128 k-points, spin-polarised): 50 s on 16 vCPUs (Intel Xeon).", "Together these used 18 vCPU-minutes."]}}